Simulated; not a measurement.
{"formula": "K3Ce2ZrSe6", "space_group": "C2/m", "property": "Bader charges", "method": {"name": "r²SCAN+rVV10, with Bader's analysis of the density", "program": "our DFT code", "known_error": "In our tests on over 100 crystals, our DFT code's and VASP's mean charges of an element differed by 0.01 e in the median, and by about 0.3 e at most, in perchlorates, where our DFT code's match a calculation with all the electrons."}, "notes": ["A Bader charge is not an oxidation state: in a salt it's usually smaller, and in an alloy it also counts how the atoms share the space.", "Our own script averages the atoms' charges, and gives any maximum of the density on a bond between two like atoms of a non-metal or metalloid to those atoms.", "The remaining notes are on the crystal's structure and ground state.", "r²SCAN leaves the 4f electron of trivalent Ce at the Fermi level, which can make an insulator a metal. A partly filled 4f shell has several states in r²SCAN, and a calculation can end in one that is up to 0.1 eV per atom above the lowest.", "Beside the open 4f shell of trivalent Ce, Eu or Yb, the gap in r²SCAN+rVV10 usually opens at the 4f levels, and was 4 to 8 times too narrow in our tests on five oxides.", "r²SCAN+rVV10 can choose the wrong magnetic order, or give one to a crystal that really has none."], "structure": {"cell": {"a": 7.378, "b": 12.601, "c": 7.943, "beta": 107.51}, "sites": [["K", "2a", 0, 0, 0], ["K", "4g", 0, 0.3304, 0], ["Ce", "4h", 0, 0.1707, 0.5], ["Zr", "2d", 0, 0.5, 0.5], ["Se", "4i", 0.2584, 0, 0.706], ["Se", "8j", 0.2304, 0.343, 0.7123]], "relaxed_in": "r²SCAN+rVV10", "starting_structure": "a calculated one from the Alexandria database"}, "values": {"mean_charges_e": {"K": 0.79, "Ce": 1.77, "Zr": 1.87, "Se": -1.3}, "mean_basin_volumes_Å3": {"K": 21.4, "Ce": 21.4, "Zr": 15.6, "Se": 38.2}}, "ground_state": {"method": "r²SCAN+rVV10", "program": "our DFT code", "energy_above_hull_meV_per_atom": 36, "magnetic_order": "antiferromagnetic"}, "run_times": {"this_property": ["Our DFT code, r²SCAN+rVV10 single point with Bader charges (24 atoms, 144 k-points, spin-polarised): 5.4 min on 16 vCPUs (Intel Xeon)."]}}